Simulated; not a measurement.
{"formula": "CsKGeF6", "space_group": "P312", "property": "refractive index and optical absorption", "method": {"name": "r²SCAN by independent particles, moved to HSE06's gap, without excitons, local fields, phonons or spin–orbit coupling", "program": "dft", "known_error": "In our tests on 54 crystals with direct gaps over 1.2 eV, it missed the refractive index measured below the gap by 3% on average, while Abbe numbers were about a quarter too high, and absorption near the edge was often only half the measured."}, "notes": ["The onsets rest on HSE06's gap, which is too narrow in such halides, and leave out excitons, which lower a real edge and so take back part of that error. In our tests on five, that gap lay from 1.5 eV under the measured edge of absorption to 0.3 above it.", "The remaining notes are on the crystal's structure and ground state.", "The gap of a halide in r²SCAN is typically 25 to 35% too narrow, by our tests."], "structure": {"cell": {"a": 6.188, "c": 5.733}, "sites": [["Cs", "1a", 0, 0, 0], ["K", "1d", "1/3", "2/3", 0.5], ["Ge", "1f", "2/3", "1/3", 0.5], ["F", "6l", 0.4284, 0.0928, 0.6808]], "relaxed_in": "r²SCAN", "starting_structure": "a calculated one from the Alexandria database"}, "values": {"refractive_index_at_long_wavelengths": 1.36, "electronic_permittivity": 1.85, "refractive_index_at_589_nm": 1.37, "refractive_index_at_589_nm_by_polarisation": {"across c": 1.37, "along c": 1.36}, "birefringence_at_long_wavelengths": 0.005, "birefringence_at_589_nm": 0.005, "abbe_number": 98, "onset_of_direct_absorption_at_1_per_μm_eV": 8.81, "onset_above_band_gap_eV": 0.61, "onset_of_direct_absorption_at_10_per_μm_eV": 9.3, "direct_absorption_at_589_nm_per_μm": 0, "efficiency_of_an_ideal_solar_cell_0.5_μm_thick_by_direct_absorption_percent": 0.0}, "ground_state": {"method": "r²SCAN", "program": "dft", "energy_above_hull_meV_per_atom": 52, "magnetic_order": "none"}, "notes_on_the_results": {"notes": ["Every transition is moved up by 1.30 eV, which makes the least direct gap 8.19 eV, as in HSE06. That is also its band gap.", "The transition across r²SCAN's least direct gap, at Γ, is weak: its Kane energy 2|p|²/m is 0.02 eV, as a mean over polarisations (0.00 across c and 0.06 along c). The first transition at that point whose mean Kane energy is 1 eV or more lies 0.58 eV higher.", "Direct absorption that is under 1 per μm, but can still matter in a thick piece, begins at the least direct gap of 8.19 eV.", "Some polarisation reaches 1 per μm at 8.77 eV, and at 8.88 eV all of them do, a spread of 0.11 eV. By axis, it is first reached at 8.88 eV across c and 8.77 eV along c.", "Up to 15 eV, the mean ε₂, smoothed by 0.1 eV, has peaks of 1.4 at 10.4 eV, 1.5 at 12.9 eV, 1.3 at 13.9 eV and 1.6 at 14.7 eV."]}, "run_times": {"this_property": ["HSE06 single point with band energies (9 atoms, 36 k-points, bands at 2 k-points): 10 s on 16 vCPUs (AMD EPYC).", "r²SCAN single point with independent-particle optics (9 atoms, 96 k-points, 80 bands, k·p interpolation between the k-points): 49 s on 4 vCPUs (Intel Xeon).", "r²SCAN single point with independent-particle optics (9 atoms, 96 k-points, 1 k-point for the optics, 27 empty bands): 17 s on 4 vCPUs (Intel Xeon).", "Together these used 7.1 vCPU-minutes."]}}